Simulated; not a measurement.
{"formula": "LaB2C2", "space_group": "P4/mbm", "property": "shifts of the vibrations at Γ with pressure", "method": {"name": "harmonic modes at Γ, from force constants by perturbation theory in r²SCAN, in cells with 2% less and more volume, with the shape and atoms relaxed", "program": "The DFT code, with our own scripts for the modes and their slopes", "known_error": "In our only test on a metal, Sb, the slope was nearly twice the measured one, while in 14 insulators without moments, half of 62 measured slopes, all under 10 cm⁻¹ per GPa, were met within 0.4."}, "notes": ["A Grüneisen parameter is −d ln ν/d ln V, and a slope is that times the frequency over the bulk modulus, both at zero pressure and 0 K.", "In our tests, two codes' Grüneisen parameters differed by up to 0.15 for lines above 170 cm⁻¹, and mostly by up to 0.4 for those from 90 to 150, and none under 90 was compared. For a line near 90 cm⁻¹ that pressure softens fast, they were −5.9 and −4.4.", "In our tests on 20 non-magnetic metals in r²SCAN, 1.5 times the k-points along each axis changed the highest line's Grüneisen parameter by 3% or less in 18, and by 10 and 14% in the other two.", "The k-points can move a metal's low modes far: in our tests a denser mesh raised one by half in one metal, and made a large imaginary one real in another."], "caution": "Some of these results are doubtful; see the notes after them.", "structure": {"cell": {"a": 5.39, "c": 4}, "sites": [["La", "2a", 0, 0, 0], ["B", "4h", 0.1379, 0.6379, 0.5], ["C", "4h", 0.339, 0.839, 0.5]], "relaxed_in": "r²SCAN", "starting_structure": "a measured one from the Crystallography Open Database"}, "values": {"highest_mode_slope_cm-1_per_GPa": 7.4, "highest_mode_gruneisen_parameter": 0.9, "least_gruneisen_parameter_of_modes_from_50_cm-1": -0.02, "modes": [{"frequency_cm-1": 121, "symmetry": "A1u", "allowed_in": "neither Raman nor infrared", "gruneisen_parameter": 2.8, "slope_cm-1_per_GPa": 2.2, "kinetic_energy_and_motion": "La 100%"}, {"frequency_cm-1": 138, "symmetry": "Eu", "allowed_in": "infrared", "gruneisen_parameter": 1.7, "slope_cm-1_per_GPa": 1.5, "kinetic_energy_and_motion": "La 100%"}, {"frequency_cm-1": 226, "symmetry": "Eu", "allowed_in": "infrared", "gruneisen_parameter": 2.12, "slope_cm-1_per_GPa": 3.1, "kinetic_energy_and_motion": "C 40%, B 35%, La 25%"}, {"frequency_cm-1": 247, "symmetry": "A2u", "allowed_in": "infrared", "gruneisen_parameter": 2.76, "slope_cm-1_per_GPa": 4.4, "kinetic_energy_and_motion": "C 46%, B 30%, La 25%"}, {"frequency_cm-1": 287, "symmetry": "B1u", "allowed_in": "neither Raman nor infrared", "gruneisen_parameter": 0.95, "slope_cm-1_per_GPa": 1.8, "kinetic_energy_and_motion": "C 69%, B 31%"}, {"frequency_cm-1": 384, "symmetry": "B1g", "allowed_in": "Raman", "gruneisen_parameter": 0.96, "slope_cm-1_per_GPa": 2.4, "kinetic_energy_and_motion": "C 64%, B 36%"}, {"frequency_cm-1": 422, "symmetry": "Eg", "allowed_in": "Raman", "gruneisen_parameter": 0.63, "slope_cm-1_per_GPa": 1.7, "kinetic_energy_and_motion": "C 89%"}, {"frequency_cm-1": 501, "symmetry": "Eg", "allowed_in": "Raman", "gruneisen_parameter": 0.18, "slope_cm-1_per_GPa": 0.6, "kinetic_energy_and_motion": "B 89%"}, {"frequency_cm-1": 588, "symmetry": "A2u", "allowed_in": "infrared", "gruneisen_parameter": -0.02, "slope_cm-1_per_GPa": -0.1, "kinetic_energy_and_motion": "B 59%, C 41%"}, {"frequency_cm-1": 610, "symmetry": "A1g", "allowed_in": "Raman", "gruneisen_parameter": -0.02, "slope_cm-1_per_GPa": -0.1, "kinetic_energy_and_motion": "B 55%, C 45%"}, {"frequency_cm-1": 614, "symmetry": "B1u", "allowed_in": "neither Raman nor infrared", "gruneisen_parameter": 0.09, "slope_cm-1_per_GPa": 0.3, "kinetic_energy_and_motion": "B 69%, C 31%"}, {"frequency_cm-1": 768, "symmetry": "A2g", "allowed_in": "neither Raman nor infrared", "gruneisen_parameter": 0.7, "slope_cm-1_per_GPa": 3.4, "kinetic_energy_and_motion": "B 98%"}, {"frequency_cm-1": 788, "symmetry": "Eu", "allowed_in": "infrared", "gruneisen_parameter": 0.56, "slope_cm-1_per_GPa": 2.8, "kinetic_energy_and_motion": "C 70%, B 30%"}, {"frequency_cm-1": 816, "symmetry": "A2g", "allowed_in": "neither Raman nor infrared", "gruneisen_parameter": 0.86, "slope_cm-1_per_GPa": 4.5, "kinetic_energy_and_motion": "C 98%; stretches B–C"}, {"frequency_cm-1": 874, "symmetry": "B1g", "allowed_in": "Raman", "gruneisen_parameter": 0.92, "slope_cm-1_per_GPa": 5.2, "kinetic_energy_and_motion": "B 64%, C 36%; stretches B–C"}, {"frequency_cm-1": 894, "symmetry": "Eu", "allowed_in": "infrared", "gruneisen_parameter": 0.94, "slope_cm-1_per_GPa": 5.4, "kinetic_energy_and_motion": "B 76%, C 24%; stretches B–C"}, {"frequency_cm-1": 915, "symmetry": "B2g", "allowed_in": "Raman", "gruneisen_parameter": 0.89, "slope_cm-1_per_GPa": 5.2, "kinetic_energy_and_motion": "B 75%, C 25%; stretches B–C"}, {"frequency_cm-1": 1122, "symmetry": "B2g", "allowed_in": "Raman", "gruneisen_parameter": 0.63, "slope_cm-1_per_GPa": 4.6, "kinetic_energy_and_motion": "C 75%, B 25%; stretches B–C"}, {"frequency_cm-1": 1136, "symmetry": "Eu", "allowed_in": "infrared", "gruneisen_parameter": 0.92, "slope_cm-1_per_GPa": 6.7, "kinetic_energy_and_motion": "C 52%, B 48%; stretches B–C"}, {"frequency_cm-1": 1284, "symmetry": "A1g", "allowed_in": "Raman", "gruneisen_parameter": 0.9, "slope_cm-1_per_GPa": 7.4, "kinetic_energy_and_motion": "C 55%, B 45%; stretches B–C"}], "bulk_modulus_GPa": 156, "percent_change_of_axes_for_1_percent_of_volume": {"a": 0.21, "c": 0.58}}, "ground_state": {"method": "r²SCAN", "program": "dft", "energy_above_hull_meV_per_atom": 0, "magnetic_order": "none"}, "notes_on_the_results": {"notes": ["If it's really a metal, free electrons largely hide the infrared lines.", "A separate calculation of its harmonic spectrum, by frozen waves, found no imaginary mode at its own wavevectors."]}, "run_times": {"this_property": ["r²SCAN relaxation in a fixed cell, 5 runs (10 atoms, 784 k-points): from 7 s (2 steps) to 7 s (1 step) on 16 vCPUs (AMD EPYC), summing to 35 s.", "r²SCAN DFPT Γ-point phonons with their ground state, 3 runs (10 atoms, 784 k-points): 2.6 to 3.2 min each on 16 vCPUs (AMD EPYC), summing to 8.8 min.", "Together these used 2.5 vCPU-hours."]}}